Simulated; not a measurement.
{"film": "amorphous In–Ga–Zn oxide (In:Ga:Zn = 1:1:2)", "defect": "one added H", "method": "Plane-wave PAW DFT in VASP 6.6.1, with the potentials In_d, Ga_d_GW, Zn, O and H, at 450 eV, in a periodic amorphous cell of about 72 metal atoms, made self-consistent at the one k-point (¼, ¼, ¼). Each run begins with a rough one in PBEsol, which in a charged cell gives a BRMIX warning, as it starts from neutral atoms. Every run is a single point at a structure that r²SCAN relaxed in our DFT code, in a cell that a learned potential had quenched. A defect's structure is a minimum from a search about one site. It needn't be the lowest there, nor its charge the stable one. The cell has one defect for about 100 O, and a uniform background cancels any charge. Its O are matched to the perfect film's by the least movement, which also names any vacant site, and a distance from the defect is from the nearest of that site and its H. r²SCAN and LAK are meta-GGAs, and HSE06 is a screened hybrid. A quadrupole coupling, as NMR sees it, is C_Q = eQV_zz/h, where V_zz is the largest principal value in size of the electric field gradient at the nucleus, with the atoms at rest and no spin. η is that tensor's asymmetry, from 0 to 1, and near 1 the sign of C_Q means little. Q is 2.85783 for ²H, −25.58 for ¹⁷O, 772 for ¹¹⁵In, 107 for ⁷¹Ga and 122 for ⁶⁷Zn, in mb (Pyykkö, Mol. Phys. 116, 1328, 2018), the last good to 8%. The cores are frozen, so their polarisation is left out. The atoms described are any H, any hydroxyl's O, the nearest metal to any H on metal and, where electrons are trapped, the nearby metal or pair of metals whose spheres gain most s electrons in r²SCAN. Beside an H, those must also match the metals that hold the electrons in our DFT code. If that leaves no O or no metal, the most changed one is added, which is that within 4 Å whose 1s level the defect moves most, up or down. In, Ga and Zn count as bonded to O within 2.65, 2.35 and 2.5 Å, and to H within 2.45, 2.2 and 2.25, and H to O within 1.3.", "film's_making": "The film is modelled by 8 cubic, periodic and stoichiometric cells of 162 atoms, with no surface and no hydrogen of their own. A learned potential cooled each from a melt, at 30 K/ps from 1,900 to 700 K, at no pressure. Most compositions were cooled more slowly, but those like this one then tend to crystallise. r²SCAN relaxed the cells to zero pressure, though a cube keeps a shear stress of about 1 GPa, and aged them: it put a vacancy (neutral, and +2) or a proton at each O, or a hydride beside each metal atom, relaxed, undid that and relaxed again, and kept any form that was over 0.04 eV lower with no O–O or metal–metal bond. A wider search can still find lower ones. A sputtered or ALD film isn't made so, and its structure may differ.", "known_errors": "Against PySCF's r²SCAN with all electrons in 11 small molecules, the gradients at In, Ga and Zn were on average 10 to 12% too small with the usual potentials, and 2 to 4% with semicore ones, which free the next s and p shells. With either they were about 4% too small at O, and 3% too large at H. In four cells of amorphous InGaZnO₄, semicore potentials raised In's by 10%, Ga's by 9% and Zn's by 4%. No value here is corrected for that. In five defects' cells with the usual potentials, a cutoff of 600 eV or four k-points moved an element's in r²SCAN by under 1% on average. No larger cell was tried, and no second code has repeated a film.", "lab_check": "Against seven measured couplings of Zn, Ga and O in crystalline oxides and hydroxides, r²SCAN's median miss was 20%, which misses our bar of 15%, LAK's 20% and HSE06's 18%. r²SCAN's were 20 to 26% too small at three Ga, 43% at the one Zn, and up to 17% too large at three O. With semicore potentials, which we tried afterwards, its median miss was 18%. We found none at In or H, or in a film.", "series": "Quadrupole couplings: added H atoms in amorphous In–Ga–Zn oxide (In:Ga:Zn = 1:1:2)", "cell": {"name": "cell 5, site 79", "atoms_with_no_defect": "In18 Ga18 Zn36 O90", "side_Å": 12.83, "film's_density_g/cm³": 5.67}, "charge": "+1", "hydrogen_is": "a hydroxyl", "atoms_within_4_Å_of_the_defect_or_described_below,_by_their_numbers_in_this_cell,_xyz_in_Å": "H 162: 0.00 0.00 0.00; O 131: 0.48 -0.51 -0.69; O 156: -0.92 0.72 1.70; In 17: 1.38 -1.90 0.73; Zn 48: -0.96 -1.12 -1.98; Zn 44: 1.49 1.00 -1.76; O 75: -0.63 -2.21 1.24; O 79: 1.68 0.05 2.17; Ga 31: -1.20 -0.97 2.47; O 112: -0.24 0.77 -2.89; O 93: 2.30 1.91 -0.30; In 14: -2.14 2.23 0.97; O 110: -2.26 2.05 -1.22; O 109: -2.82 -0.83 -1.50; Zn 69: 0.37 1.50 2.91; Ga 30: 2.57 1.53 1.44; O 155: 3.49 -1.42 0.45; Ga 27: -3.62 0.79 -1.13; Ga 26: -1.51 2.19 -2.89", "nuclei": [{"nucleus": "²H of atom 162", "is": "a hydroxyl's H", "neighbours_(and_how_many_O_each_metal_has)": "nearest O at 0.983 and 2.06 Å; its O has Zn at 2.03 Å (4 O), Zn at 2.11 Å (5 O), In at 2.18 Å (6 O)", "C_Q_MHz": {"r²SCAN": 0.245, "LAK": 0.244, "HSE06": 0.246}, "η": {"r²SCAN": 0.05, "LAK": 0.05, "HSE06": 0.05}}, {"nucleus": "¹⁷O of atom 131", "is": "a hydroxyl's O", "neighbours_(and_how_many_O_each_metal_has)": "Zn at 2.03 Å (4 O), Zn at 2.11 Å (5 O), In at 2.18 Å (6 O); H at 0.983 Å", "from_the_defect_Å": 0.98, "in_the_perfect_film": "Zn at 1.89 Å (4 O), Zn at 1.91 Å (4 O), In at 2.03 Å (6 O)", "moved_from_there_Å": 0.68, "in_the_perfect_film_in_r²SCAN": {"C_Q_MHz": 4.42, "η": 0.3}, "C_Q_MHz": {"r²SCAN": -5.42, "LAK": -5.78, "HSE06": -5.41}, "η": {"r²SCAN": 0.35, "LAK": 0.3, "HSE06": 0.38}}, {"nucleus": "⁶⁷Zn of atom 48", "is": "the most changed metal within 4 Å", "neighbours": "O at 1.89, 1.94, 2.03 and 2.22 Å; nearest metal Ga at 3.22 Å", "from_the_defect_Å": 2.47, "in_the_perfect_film": "O at 1.89, 1.93, 1.95 and 2.44 Å; nearest metal Zn at 3.11 Å", "moved_from_there_Å": 0.23, "in_the_perfect_film_in_r²SCAN": {"C_Q_MHz": 42.9, "η": 0.35}, "C_Q_MHz": {"r²SCAN": 29.3, "LAK": 29.8, "HSE06": 29.8}, "η": {"r²SCAN": 0.36, "LAK": 0.36, "HSE06": 0.39}}], "other_atoms_within_4_Å": {"columns": "the atom (and its neighbours), its distance from the defect in Å, C_Q in MHz in the perfect film in r²SCAN, the same here in r²SCAN, LAK and HSE06, and η here in r²SCAN", "rows": ["O 156 (InGaZn, was InGaZn2) 2.06 -3.40 4.28 4.08 4.41 0.90", "In 17 (6 O) 2.46 319 259 256 271 0.70", "Zn 44 (5 O, was 4 O) 2.51 -21.8 -19.4 -19.7 -20.1 0.89", "O 75 (InGaZn) 2.62 5.37 5.84 5.42 6.08 0.14", "O 79 (In2GaZn) 2.74 -3.19 -3.54 -3.38 -3.72 0.63", "Ga 31 (4 O) 2.91 -13.6 -13.0 -13.0 -13.6 0.04", "O 112 (Ga2Zn2) 3.00 2.99 -2.22 -2.09 -2.34 0.48", "O 93 (GaZn2) 3.00 4.65 4.34 3.95 4.55 0.80", "In 14 (5 O) 3.24 229 -181 -179 -190 0.62", "O 110 (InGa2) 3.29 5.12 5.03 4.64 5.31 0.54", "O 109 (Ga2Zn) 3.30 5.14 5.05 4.64 5.30 0.07", "Zn 69 (4 O) 3.30 29.4 28.2 28.7 28.6 0.26", "Ga 30 (4 O) 3.32 -14.9 13.4 13.4 14.0 0.99", "O 155 (In2Zn2) 3.79 2.27 2.38 2.29 2.49 0.45", "Ga 27 (4 O) 3.88 -13.1 -15.0 -14.9 -15.7 0.72", "Ga 26 (4 O) 3.93 -9.4 12.8 12.8 13.4 0.74"]}, "run_times": ["r²SCAN ground state, with core levels and field gradients, in VASP, 2 runs (162 to 163 atoms): 471 to 559 s each on 16 vCPUs (AMD EPYC).", "LAK ground state, with core levels and field gradients, in VASP (163 atoms): 706 s on 16 vCPUs (AMD EPYC).", "HSE06 ground state, with core levels and field gradients, in VASP (163 atoms): 2,938 s on 16 vCPUs (AMD EPYC)."]}